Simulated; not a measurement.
{"formula": "SbTeCl", "space_group": "P6_3mc", "property": "spin–orbit splittings at the band edges", "method": {"name": "r²SCAN with spin–orbit coupling", "program": "dft", "known_error": "In our tests on 11 semiconductors with no atom heavier than tellurium, r²SCAN's split-off energies were typically 5% under the measured ones (in Carrier and Wei, arXiv:cond-mat/0403409), while its gaps are usually too narrow, and its spin splittings have had only one test against measurement (Sakano et al., arXiv:1205.3005)."}, "notes": ["The bands, and so the gap, were made self-consistent with spin–orbit coupling, with no atom moved.", "Coordinates of k are in the reciprocal axes of the conventional cell.", "The remaining notes are on the crystal's structure and ground state.", "The gap in r²SCAN+rVV10 is typically 20 to 30% too narrow, by our tests.", "With spin–orbit coupling a gap in r²SCAN+rVV10 is usually too narrow, so it needn't be nearer the real one than the gap without."], "values": {"r²SCAN_gap_without_the_coupling_eV": 1.18, "r²SCAN_gap_with_the_coupling_eV": 0.93, "valence_top_at": "near k = (0.03, 0.01, 0)", "conduction_bottom_at": "Γ", "valence_spin_splitting_meV": 120, "valence_spin_splitting_coefficient_α_eV_Å": 1.1, "conduction_spin_splitting_meV": 0, "conduction_spin_splitting_coefficient_α_eV_Å": 0.15}, "structure": {"cell": {"a": 4.148, "c": 12.564}, "sites": [["Sb", "2b", "1/3", "2/3", 0], ["Te", "2b", "1/3", "2/3", 0.3634], ["Cl", "2a", 0, 0, 0.1337]], "relaxed_in": "r²SCAN+rVV10", "starting_structure": "a calculated one from the Alexandria database"}, "ground_state": {"method": "r²SCAN+rVV10", "program": "dft", "energy_above_hull_meV_per_atom": 4, "magnetic_order": "none"}, "notes_on_the_results": {"notes": ["Without the coupling, neither edge is a threefold level that lies clear of the other bands, so no split-off energy is given.", "Spins at the valence edge: the band's two branches lie 118 meV apart. The edge lies 0.064 Å⁻¹ from Γ, where time reversal makes them meet, and 41 meV higher than the band there. Near Γ they part by 2αk, with a linear coefficient α of 1.15 eV Å across [0 0 1] and next to nothing along it. The spins circle round the point at right angles to k, in Rashba's pattern. Their component along any one axis makes up at most 50% of their squared length, with each direction of k weighted by its splitting squared. Rashba's pattern makes up 100% of the spins' squared length, with the same weights.", "Spins at the conduction edge: the band's two branches lie within 1 meV of each other. Near Γ they part by 2αk, with a linear coefficient α of 0.15 eV Å across [0 0 1] and next to nothing along it. The spins circle round the point at right angles to k, in Rashba's pattern. Their component along any one axis makes up at most 50% of their squared length, with each direction of k weighted by its splitting squared. Rashba's pattern makes up 100% of the spins' squared length, with the same weights."]}, "run_times": {"this_property": ["r²SCAN single point, 2 runs (6 atoms): 6 s (72 k-points) and 9 s (243 k-points) on 4 vCPUs (Intel Xeon).", "r²SCAN single point with band energies, 2 runs (6 atoms, 72 k-points): 8 s (bands at 3 k-points) and 14 s (bands at 48 k-points) on 4 vCPUs (Intel Xeon).", "r²SCAN+SOC single point with band energies (6 atoms, 72 k-points, with a search for the band edges over many further k-points): 15 s on 16 vCPUs (Intel Xeon).", "Together these used 6.5 vCPU-minutes."]}}